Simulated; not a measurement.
{"step": "Al(CH3CH(CH2)CH3)3F* + RhF5* → Al(CH3CH(CH2)CH3)2F* + Rh(CH3CH(CH2)CH3)F5*", "abbreviations": {"CH3CH(CH2)CH3": "isobutyl, C4H9"}, "face": "RhAl(110)", "about": "Part of a network of reactions for the thermal atomic layer deposition of RhAl on itself. The slab was cut from the crystal at rev-vdW-DF2's lattice (a = 2.990 Å), and is 6.4 Å thick, with its lowest 50% of atoms held and Al and Rh outermost. In rev-vdW-DF2 it had the lowest surface energy of 8 endings of 5 low-index faces that aren't polar, each in its smallest cell, at chemical potentials midway between those of the film's equilibria with its two neighbouring solids. In rev-vdW-DF2's tests of this slab with Cl, CO and an adatom, a finer k-mesh than the energies' moved an energy of adsorption by up to 0.04 eV (2.3%), a wider cell (where the site was the same) by 0.009 eV (0.5%), and more held layers by 0.06 eV (3.7%), where the percentages are of those energies' mean size.", "method": "Plane-wave PAW DFT in our DFT code. rev-vdW-DF2 made the structures and vibrations, from starts that learned potentials proposed, and r²SCAN+rVV10, optB88-vdW and RPBE are single points on those structures. optB88-vdW is close kin to rev-vdW-DF2, so their agreement shows little, and RPBE has no dispersion, so it binds large fragments too weakly. A star marks what is adsorbed. Each fragment is alone in its cell on a clean face, where a film that grows is crowded and rough. Energies are electronic, with no zero-point energy unless they say so. The slab is Al56Rh56, with its lowest 56 atoms held, in a cell of 1.77 nm² by 27.5 Å, with a dipole correction. Its k-mesh is 2×2 shifted for structures and 2×2 shifted for energies, which are extrapolated from a Gaussian smearing of 0.2 eV. Each energy had a search for lower electronic states. rev-vdW-DF2's also tested for a magnet, and the other methods have spin only where it found one. Wavenumbers are with the slab held still, so by the reduced mass the stretch of a bond to one of its atoms is too low, by up to about half where that atom is much the lighter. Reactants and products are each at their lowest found, and apart, from runs that aren't among those timed here. Atoms count as bonded within 1.22 times the sum of their covalent radii plus 0.1 Å, and hollows of different stacking aren't told apart.", "search": "The learned potential PET-MAD began 36 scans and 80 guesses with the bonds half made, and refined the lowest, which it also tried at 24 other places. Another learned potential climbed from 32 copies of the lowest tops. DFT tried 2 of the lowest paths, and a lower one may exist. Moves between sites and conformers are taken to be faster than the step. One calculator jumped between all these structures, which is the likely cause of any warning on its trajectory's energy.", "known_errors": ["Against 15 barriers of small molecules on Ru, Rh, Ir and NiAl, derived from measurements (three are those of functionals that match molecular beams, one of them RPBE), the mean absolute error was 0.41 eV (46% of the mean size) in rev-vdW-DF2, 0.50 (55%) in r²SCAN+rVV10, 0.35 (39%) in optB88-vdW and 0.16 (18%) in RPBE. On average rev-vdW-DF2 put the 7 from the gas 0.56 eV (77%) too low, the 5 splittings on the surface 0.29 eV (31%) too low and the 3 recombinations 0.28 eV (22%) too high. In rev-vdW-DF2, 29 differences between them of over 0.2 eV (0.87 on average) were 58% off, and 86% had the right sign. So rev-vdW-DF2 missed our pass mark (0.2 eV and 25%, with differences under 50% off and 85% right in sign). RPBE met it. Trends between faces are barely tested. No measured case had a halogen, a precursor or a large ligand, or was on Mo or a silicide.", "In all 26 whole reactions that were checked against tabulated enthalpies (of metal halides, carbonyls and RuO₄), all four methods put the way from the gaseous precursor to the film too far uphill, by a mean 1.6 to 1.9 eV a molecule (47% to 57% of the mean size). Their spread doesn't show this error, and how it's shared among the steps is unknown.", "A random 162 steps were searched again on PET-MAD alone, about three times as hard and from another seed. In rev-vdW-DF2 its top was over 0.1 eV lower (about 14% of a typical barrier) in 24, and that much higher in 11. Only 10 of the lower ones were converged saddles that lead to the products, and those were at most 0.5 eV lower.", "As a test of the program alone, VASP made r²SCAN+rVV10 single points on the same structures for 1099 steps of smaller fragments without spin. Its barriers differed from our DFT code's by a mean 0.004 eV (0.6% of their mean size), and by at most 0.03."], "outcome": "On the lowest proposed path DFT couldn't converge this step's saddle, so the barrier is only an estimate, which may be too high or too low. The top is no stationary point: DFT relaxed it with its reacting coordinates held where PET-MAD's path was highest, and with springs on any other bond within the adsorbate that was about to part. ", "in_rev-vdW-DF2": {"apart": {"Al(CH3CH(CH2)CH3)3F*": "H to 1 Rh; F to 1 Al", "RhF5*": "Rh to 1 Rh; F to 1 Al (×4)", "Al(CH3CH(CH2)CH3)2F*": "Al to 1 Al and 1 Rh; F to 1 Al"}, "at_the_top": {"bonds_to_the_slab_Å": {"F41–Al(s)": [1.87], "F43–Al(s)": [1.84], "F45–Al(s)": [1.9], "F45–Rh(s)": [2.21], "F47–Al(s)": [1.79]}, "own_bonds_Å": {"C2–C5": 1.49, "C5–C7": 1.55, "C5–C11": 1.53, "Al1–C15": 2.03, "C15–H16": 1.15, "C15–C18": 1.54, "C18–C20": 1.53, "C18–C24": 1.53, "Al1–C28": 2.0, "C28–C31": 1.54, "C31–C33": 1.53, "C31–C37": 1.53, "Al1–F41": 1.85, "Rh42–F43": 2.17, "Rh42–F44": 1.89, "Rh42–F45": 2.27, "Al1–F46": 1.79, "Rh42–F46": 2.1, "Rh42–F47": 2.15}, "bader_charge_e": -2.55, "bader_charges_e": {"Al1": 2.38, "C2": -0.16, "C5": 0.06, "C7": 0.01, "C11": 0.02, "C15": -0.58, "C18": 0.08, "C20": 0.01, "C24": 0.02, "C28": -0.63, "C31": 0.09, "C33": 0.01, "C37": 0.02, "F41": -0.94, "Rh42": 1.13, "F43": -0.82, "F44": -0.56, "F45": -0.8, "F46": -0.8, "F47": -0.81}, "work_function_eV": {"clean": 5.02, "with_it": 5.11}, "d_band_centre_of_the_bonded_atoms_when_clean_eV": -1.62, "moment_of_the_cell_μB": 1.94, "largest_move_of_a_slab_atom_Å": 0.21}}, "notes": ["Rh(CH3CH(CH2)CH3)F5* has no energy, as it relaxed to Rh(CH3CH(CH2)CH3)F3* + 2 F*.", "Whatever has over nine atoms other than H is in a wider cell than the rest. Each energy is taken against its own cell's clean slab."], "run_times": ["a search for a fragment's poses with the learned potential PET-MAD (153 atoms): 1,381 s on 16 vCPUs (AMD EPYC).", "a search for a step's saddles with the learned potential PET-MAD (159 atoms): 10,614 s on 16 vCPUs (Intel Xeon).", "rev-vdW-DF2 search for a saddle and its ends in our DFT code, with the learned potential PET-MAD choosing the steps (159 atoms): 6,471 s on 16 vCPUs (AMD EPYC).", "rev-vdW-DF2 relaxation of a slab in our DFT code (112 atoms): 67 s on 16 vCPUs (AMD EPYC).", "rev-vdW-DF2 single point on a slab in our DFT code, with a search for lower electronic states, 3 runs (112 to 159 atoms): 45 to 541 s each on 16 vCPUs (AMD EPYC).", "r²SCAN+rVV10 single point on a slab in our DFT code, with a search for lower electronic states, 2 runs (112 to 159 atoms): 139 to 462 s each on 16 vCPUs (AMD EPYC).", "optB88-vdW single point on a slab in our DFT code, with a search for lower electronic states, 2 runs (112 to 159 atoms): 38 to 329 s each on 16 vCPUs (AMD EPYC).", "RPBE single point on a slab in our DFT code, with a search for lower electronic states, 2 runs (112 to 159 atoms): 48 to 963 s each on 16 vCPUs (AMD EPYC, Intel Xeon).", "searches for saddles and their ends with a learned potential, and not DFT (159 atoms): 30 s on one shared H100.", "rev-vdW-DF2 force constants of an adsorbate by finite differences in our DFT code, 8 runs (159 atoms): 1,944 to 4,917 s each on 16 vCPUs (AMD EPYC, Intel Xeon)."]}